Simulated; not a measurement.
{"formula": "CsFe(SeO4)2", "space_group": "P-3m1", "property": "orbital make-up of the electronic states", "method": {"name": "r²SCAN+U (U = 2.5 eV on Fe), with Löwdin's projections of the states", "program": "our DFT code", "known_error": "In our tests on eleven compounds of Cr to Ni, VASP's U, which acts on other orbitals than our DFT code's, gave the d states 1 to 9 points more of the valence edge, in one made the lowest empty state another band's, and moved the d states' centre up by up to 0.4 eV and the anion's p down by up to 0.6 in the five where those were compared, while another choice of orbitals often changes a share by 10 to 60% of itself."}, "notes": ["Our DFT code projects the states on free atoms' orbitals, made orthogonal by Löwdin's method, and our own script averages over energy, so counts and shares are approximate.", "A shell's centre is the mean energy of the middle 80% of its filled states, over all its element's atoms, and its marks are the means around their 10% and 90% points. Its count includes its share of the bonds, so a formally empty shell has one too.", "What a shell has below the lowest energy that is counted, as in the 2s bands of N, O and F, is left out, so its count can be short.", "Energies are from the valence-band top, and states are counted down to −12 eV, or −17 for Cs 5p. A shell may have gaps between its marks, so its centre is a mean and needn't be a level. Weight in a distant band can pull a mark far out, and the centre too.", "The U lowers the filled states of the shell that it acts on and raises the empty ones, so these figures depend on its size.", "The shares of the highest filled and the lowest empty state are means over any states that are degenerate with them. Those within 0.3 eV can differ, since a flatter band nearby can outweigh that state.", "The rest of the states lies in shells that aren't named, such as most elements' outer s, or in no orbital, as between the atoms. Most metals' empty p shells aren't projected on, so their neighbours' counts and shares take in part of that weight.", "The empty d shell of Cs isn't projected on, so the other atoms' shares take in part of that weight.", "These states are calculated without spin–orbit coupling, which would split Cs 5p and Se 4p.", "The remaining notes are on the crystal's structure and ground state.", "In our tests on oxides, the gap in r²SCAN with a U missed measured ones by 0.5 eV on average, and was about as often too wide as too narrow.", "r²SCAN+U can choose the wrong magnetic order, or give one to a crystal that really has none."], "caution": "The crystal's structure or ground state is in some doubt; see the notes after the results.", "values": {"filled_shells": {"Cs 5p": {"electrons_per_atom": 6.0, "centre_eV": -5.13, "lower_mark_eV": -5.3, "upper_mark_eV": -4.3}, "Fe 3d": {"electrons_per_atom": 5.6, "centre_eV": -5.81, "lower_mark_eV": -7.9, "upper_mark_eV": -2.1}, "Se 4p": {"electrons_per_atom": 1.4, "centre_eV": -5.27, "lower_mark_eV": -7.1, "upper_mark_eV": -2.5}, "O 2p": {"electrons_per_atom": 5.0, "centre_eV": -2.18, "lower_mark_eV": -6.6, "upper_mark_eV": -0.3}}, "shares_within_0.3_eV_of_the_valence_band_top_percent": {"O 2p": 97, "Fe 3d": 1, "the rest": 1}, "shares_within_0.3_eV_of_the_conduction_band_bottom_percent": {"Fe 3d": 88, "O 2p": 9, "Se 4p": 1, "the rest": 2}, "shares_of_the_highest_filled_state_percent": {"O 2p": 96, "Fe 3d": 2, "the rest": 2}, "shares_of_the_lowest_empty_state_percent": {"Fe 3d": 87, "O 2p": 6, "Se 4p": 2, "the rest": 5}}, "structure": {"cell": {"a": 5.412, "c": 8.556}, "sites": [["Cs", "1a", 0, 0, 0], ["Fe", "1b", 0, 0, 0.5], ["Se", "2d", "1/3", "2/3", 0.295], ["O", "2d", "1/3", "2/3", 0.1063], ["O", "6i", 0.1672, 0.8328, 0.3569]], "relaxed_in": "r²SCAN+U (U = 2.5 eV on Fe)", "starting_structure": "a calculated one from the Materials Cloud three-dimensional crystals database, as copied in the data set Massive Atomic Diversity"}, "ground_state": {"method": "r²SCAN+U", "program": "our DFT code", "energy_above_hull_meV_per_atom": 46, "magnetic_order": "antiferromagnetic"}, "notes_on_the_results": {"notes": ["The highest energy at which Cs 5p holds most of the states is −5.04 eV, with no empty range between that and the next filled states.", "The remaining notes are on the crystal's structure and ground state.", "The crystal lies 46 meV per atom above another structure of this formula, one from Alexandria in space group R-3.", "A non-collinear magnetic order, of which none was calculated, is likely to be lower."]}, "run_times": {"this_property": ["Our DFT code, r²SCAN+U single point with density of states (24 atoms, 45 k-points, 420-point k-mesh for the density of states, spin-polarised): 69 s on 16 vCPUs (AMD EPYC)."]}}